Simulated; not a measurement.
{"formula": "CuZnGaSe3", "space_group": "Cm", "property": "point defect", "of": {"defect": "Zn on Ga's site"}, "method": {"name": "HSE06 supercell at one k-point, with the atoms held where r²SCAN left them after a search in PBEsol, and corrected for its size", "program": "VASP 6.6.1, with our DFT code for the band gap and the permittivities, our DFT code for the step to the valence-band top, and pydefect 0.10.1 for the correction", "known_error": "This sort of defect wasn't checked systematically, but donors' levels deeper than 0.1 eV were 0.3 eV from measured ones on average, and anion vacancies' 0.5 eV. Any check of this hybrid's levels against measurement, here or in the notes, used r²SCAN's step from the supercell's highest filled level to the valence-band top. None was repeated with the hybrid's own step, which is used here. That step is calculated in our DFT code, and is taken to be the same in VASP."}, "notes": ["Charges from +1 to −1 were calculated, in a supercell of 48 atoms whose images lie 9.7 Å apart. There, at one mean-value k-point, away from Γ, VASP relaxed eight defect structures with PBEsol, and then, with r²SCAN, the best at each charge that the defect held. A relaxation stops, often at its first step in the second functional, once it is predicted to gain under 4 meV more in the first or 8 meV in the second, and that gain is counted. One that runs out of steps may have up to 50 meV left. The size correction (after Kumagai and Oba) uses a static permittivity of 10.3 to 10.9 by axis, from our DFT code's perturbation theory with r²SCAN. That functional gives this crystal a direct gap of only 0.43 eV, so the permittivity is a rough one, from a coarse k-mesh that avoids the points of high symmetry.", "Only the nearest neighbours are listed, so longer bonds may be left out.", "The remaining notes are on the crystal's structure and ground state.", "r²SCAN puts Cu's and Ag's filled d levels too high, so such a compound's gap is typically 0.6 to 1.1 eV too narrow, and can close."], "caution": "Some of these results are doubtful; see the notes after them.", "structure": {"cell": {"a": 13.153, "b": 3.971, "c": 5.63, "beta": 115.33}, "sites": [["Cu", "2a", 0, 0, 0], ["Zn", "2a", 0.3358, 0, 0.3422], ["Ga", "2a", 0.6635, 0, 0.6838], ["Se", "2a", 0.1636, 0, 0.4212], ["Se", "2a", 0.4996, 0, 0.763], ["Se", "2a", 0.8347, 0, 0.0857]], "relaxed_in": "r²SCAN", "starting_structure": "a calculated one from the Materials Project"}, "values": {"host_band_gap_eV": 1.19, "stable_charges": [0, -1], "further_charges_may_be_stable": true, "transition_levels": [{"charges": "0/-1", "above_valence_band_eV": null, "below_conduction_band_eV": null}]}, "ground_state": {"method": "r²SCAN", "program": "our DFT code", "energy_above_hull_meV_per_atom": 15, "magnetic_order": "none"}, "notes_on_the_results": {"notes": ["VASP then ran HSE06 on two of the defect's structures and on the perfect cell, with the atoms held. Those are the states that were stable in r²SCAN or might become so, and the hybrid hasn't tested any other charge. The valence-band top is the perfect cell's highest level, moved by HSE06's own step from its k-point to the true top, and the gap of 1.2 eV is HSE06's by our DFT code. The step from the perfect cell's highest filled level to the valence-band top is 0.52 eV, by two HSE06 runs in our DFT code on r²SCAN's structures: the perfect supercell at its one k-point, and the crystal's own cell on a k-mesh. Having only one k-point shifts that level, usually downwards through the exact exchange, and counting the step from it cancels that error.", "As the Fermi level rises through the gap, the defect's charge goes from 0 to −1. (0/−1) isn't settled: at a charge of 0, the search for a trapped hole found only one that has at most a quarter of its orbital on any one atom, and whose depth this method can't give. It isn't known whether the defect can turn positive.", "Counting from the valence-band top, the study from r²SCAN's energies, in the same gap, has (0/−1) at 0.32 eV. Not all of that study's levels are settled.", "At a charge of −1, it has 4 Se at 2.40 to 2.50 Å, where Ga had 4 Se at 2.38 to 2.48 Å.", "These further numbers aren't settled. By HSE06's own states, at 0 and −1, (0/−1) lies 0.05 eV inside the valence band."]}, "run_times": {"this_property": ["Our DFT code, r²SCAN single point (6 atoms, 64 k-points): 9 s on 4 vCPUs (AMD EPYC).", "Our DFT code, HSE06 single point with band energies (6 atoms, 135 k-points, bands at 3 k-points): 2.0 min on 16 vCPUs (AMD EPYC).", "Our DFT code, r²SCAN single point with band energies (6 atoms, 135 k-points, bands at 4 k-points): 13 s on 4 vCPUs (AMD EPYC).", "Our DFT code, r²SCAN DFPT permittivity and Born charges with their ground state (6 atoms, 72 k-points): 1.7 min on 16 vCPUs (AMD EPYC).", "Our DFT code, r²SCAN DFPT Γ-point phonons with their ground state (6 atoms, 72 k-points): 6.8 min on 16 vCPUs (AMD EPYC).", "pydefect, finite-size charge corrections, 15 runs: 2 to 3 s each on 4 vCPUs, summing to 34 s.", "Our DFT code, HSE06 single point of the perfect supercell for the step to the valence-band top (48 atoms, 1 k-point): 64 s on 16 vCPUs (Intel Xeon).", "Our DFT code, HSE06 single point with band edges for the step to the valence-band top (6 atoms, 175 k-points): 54 s on 16 vCPUs (Intel Xeon).", "Its runs, timed or not, include those on the perfect crystal, and the semilocal search for the defect's structures."]}}